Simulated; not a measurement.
{"formula": "Yb(NO3)3", "space_group": "P2_1/c", "property": "band gap", "method": {"name": "HSE06, without phonons or spin–orbit coupling", "program": "dft", "known_error": "We have no test on such magnets, and in our tests on 44 magnetic insulators of 3d metals HSE06 missed the measured gap by 0.7 eV on average."}, "notes": ["Spin–orbit coupling, which is left out, splits a partly filled f shell, and may change this gap markedly.", "Coordinates of k are in the reciprocal axes of the conventional cell.", "The remaining notes are on the crystal's structure and ground state.", "r²SCAN binds trivalent Yb too weakly, by about 0.6 eV for each Yb atom beyond its usual error, and divalent YbCl₂ by 0.4, in our tests against measurement. It also puts Yb's filled 4f levels too high, which narrows the gap of a compound of divalent Yb or closes it.", "r²SCAN+rVV10 can choose the wrong magnetic order, or give one to a crystal that really has none."], "caution": "The crystal's structure or ground state is in some doubt; see the notes after the results.", "structure": {"cell": {"a": 10.839, "b": 6.037, "c": 9.484, "beta": 93.08}, "sites": [["Yb", "4e", 0.2375, 0.1818, 0.211], ["N", "4e", 0.0089, 0.1137, 0.671], ["N", "4e", 0.2882, 0.731, 0.1955], ["N", "4e", 0.3826, 0.2143, 0.9692], ["O", "4e", 0.048, 0.2467, 0.5821], ["O", "4e", 0.0815, 0.0672, 0.7755], ["O", "4e", 0.0956, 0.5338, 0.8436], ["O", "4e", 0.2194, 0.6765, 0.6021], ["O", "4e", 0.2636, 0.2332, 0.9565], ["O", "4e", 0.3151, 0.5316, 0.187], ["O", "4e", 0.3311, 0.6543, 0.7962], ["O", "4e", 0.4269, 0.1526, 0.0857], ["O", "4e", 0.4419, 0.2408, 0.3669]], "relaxed_in": "r²SCAN+rVV10", "starting_structure": "a calculated one from the Materials Project"}, "values": {"band_gap_eV": 4.1, "gap_type": "indirect, but nearly direct", "valence_top_at": "Γ", "conduction_bottom_at": "zone-boundary point k = (0.5, 0.5, −0.5)", "least_direct_gap_eV": 4.12, "least_direct_gap_at": "Γ", "band_gap_with_spin_orbit_eV": null}, "ground_state": {"method": "r²SCAN+rVV10", "program": "dft", "energy_above_hull_meV_per_atom": 0, "band_gap_eV": 0.69, "band_gap_with_spin_orbit_eV": 0.64, "magnetic_order": "antiferromagnetic", "kind_of_order_is_decided_in_this_method": false}, "notes_on_the_results": {"notes": ["HSE06 with spin–orbit coupling isn't set up here for magnets. The change that the coupling makes in r²SCAN+rVV10 would leave a gap of 4.05 eV, but what it does to this partly filled shell there needn't hold in HSE06.", "The remaining notes are on the crystal's structure and ground state.", "The magnetic order is undecided, since the lowest states are too close to rank with confidence.", "The gap depends on the order: in r²SCAN+rVV10 and on the same k-points, another state, with a net moment of 0.5 μB per formula unit, has a gap that is 0.05 eV narrower."]}, "run_times": {"this_property": ["HSE06 single point with band energies (52 atoms, 18 k-points, bands at 7 k-points, spin-polarised): 42 min on 32 vCPUs (AMD EPYC)."]}}